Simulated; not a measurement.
{"formula": "Co8RhS8", "space_group": "Fm-3m", "property": "relaxed structure and formation energy", "method": {"name": "r²SCAN", "program": "dft", "known_error": "On magnetic metals in our tests, it missed measured formation enthalpies by 0.08 eV per atom and volumes by 2% on average. Its competing phases and elements may have used any of our builds. Put on one zero, their energies agreed within 0.13 meV per atom in nine of ten, but about one magnetic run in fifty ended in another state."}, "notes": ["A learned potential took the relaxation's first steps, and DFT finished it. No distortion of lower symmetry was looked for, except any that an order of spins or orbitals brings, so the crystal may be unstable against one.", "The hull is built from a list of measured and predicted phases of these elements, in the same method. Most of those were relaxed by a learned potential and then loosely by DFT, which in a few left the potential's cell as it was.", "In our tests the cohesive energies of 22 transition metals missed by 0.4 eV per atom on average, and a compound carries its elements' errors in proportion.", "The states at the Fermi level are averaged over about 0.1 eV.", "A label such as S1 counts that element's sites, in the structure's order.", "The formation energy is relative to ferromagnetic fcc Co (lower in r²SCAN than its usual form), fcc Rh and orthorhombic S₈.", "Our list of phases has no other structure of this formula, so none was compared.", "r²SCAN puts the magnetic metals Cr, Fe and Co too low in energy beside many of their compounds, so this crystal's energy above the hull may be too high."], "caution": "Some of these results are doubtful; see the notes after them.", "structure": {"cell": {"a": 9.83}, "sites": [["Co", "32f", 0.3739, 0.3739, 0.3739], ["Rh", "4a", 0, 0, 0], ["S", "8c", 0.25, 0.25, 0.25], ["S", "24e", 0.2438, 0, 0]], "relaxed_in": "r²SCAN", "before_relaxation": {"source": "a calculated one from the Materials Project", "space_group": "Fm-3m", "cell": {"a": 9.902}, "sites": [["Co", "32f", 0.3737, 0.3737, 0.3737], ["Rh", "4a", 0, 0, 0], ["S", "8c", 0.25, 0.25, 0.25], ["S", "24e", 0.2442, 0, 0]]}}, "values": {"formation_energy_eV_per_atom": -0.476, "energy_above_hull_meV_per_atom": 12, "cohesive_energy_eV_per_atom": 4.41, "band_gap_eV": 0.0, "states_at_fermi_level_per_eV_per_atom": 0.27, "unenhanced_sommerfeld_coefficient_mJ_per_K2_per_mol_of_atoms": 0.64, "density_g_per_cm3": 5.81, "volume_Å3_per_atom": 13.97, "magnetic_order": "antiferromagnetic", "kind_of_order_is_decided_in_this_method": false, "net_moment_μB_per_formula_unit": 0.0, "dimensions_of_bonding": 3, "is_polar": false, "nearest_neighbours_Å": {"Co–S": 2.11, "Rh–S": 2.4}, "neighbours": {"Co": "4 S (1 at 2.11 and 3 at 2.17 Å) and 3 Co at 2.48 Å [CoS₄ tetrahedron]", "Rh": "6 S at 2.40 Å [RhS₆ octahedron]", "S1": "4 Co at 2.11 Å", "S2": "4 Co at 2.17 Å and 1 Rh at 2.40 Å"}, "lowest_mixture_of_other_formulas": [{"formula": "CoS", "space_group": "F-43m", "share_of_atoms": 0.837, "formation_energy_eV_per_atom": -0.51, "structure_is_from": "our own calculations"}, {"formula": "Rh17S15", "space_group": "Pm-3m", "share_of_atoms": 0.111, "formation_energy_eV_per_atom": -0.553, "structure_is_from": "the Materials Project"}, {"formula": "Co", "share_of_atoms": 0.052}], "energy_above_that_mixture_meV_per_atom": 12}, "notes_on_the_results": {"notes": ["Through its 4 S, Co shares edges with 3 Co, and corners with 6 Co (Co–S–Co 108 to 109°) and 3 Rh. Through its 6 S, Rh shares corners with 24 Co.", "The relaxed crystal is itself among the listed phases, one from the Materials Project, and the Materials Project or the COD lists a sample in its space group.", "The magnetic order is undecided, since the lowest states are too close to rank with confidence. DFT often gives a metal weak moments that the real one lacks, so this one's may not be real."]}, "run_times": {"relaxation_and_ground_state": ["r²SCAN single point, 7 runs (17 atoms): from 11 s (6×6×6 k-mesh, light settings) to 27 s (6×6×6 k-mesh, spin-polarised, light settings) on 4 vCPUs (AMD EPYC), summing to 2.1 min.", "r²SCAN single point, 17 runs (spin-polarised): from 11 s (17 atoms, 6×6×6 k-mesh, light settings) to 43 s (34 atoms, 108 k-points, light settings) on 16 vCPUs (AMD EPYC), summing to 7.0 min.", "r²SCAN relaxation, 7 runs: from 8 s (17 atoms, 6×6×6 k-mesh, 5 steps) to 67 s (34 atoms, 72 k-points, spin-polarised, 8 steps) on 16 vCPUs (AMD EPYC), summing to 3.6 min.", "r²SCAN single point, 5 runs (17 atoms, 6×6×6 k-mesh, spin-polarised, light settings): 77 s to 3.6 min each on 16 vCPUs (AMD EPYC), summing to 11 min.", "r²SCAN single point (17 atoms, 6×6×6 k-mesh, spin-polarised, light settings): 35 s on 4 vCPUs (AMD EPYC).", "r²SCAN single point with band energies (17 atoms, 7×7×7 k-mesh, bands at 106 k-points, spin-polarised): 56 s on 16 vCPUs (AMD EPYC).", "Together these used 6.2 vCPU-hours."]}}